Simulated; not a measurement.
{"formula": "La2Cu3ZnSn4", "space_group": "P-4m2", "property": "relaxed structure and formation energy", "method": {"name": "r²SCAN", "program": "dft", "known_error": "On alloys and other crystals with few anions or none in our tests, it missed measured formation enthalpies by 0.05 eV per atom and volumes by 1.5% on average. Its competing phases and elements may have used any of our builds. Put on one zero, their energies agreed within 0.13 meV per atom in nine of ten, but about one magnetic run in fifty ended in another state."}, "notes": ["A learned potential took the relaxation's first steps, and DFT finished it. No distortion of lower symmetry was looked for, except any that an order of spins or orbitals brings, so the crystal may be unstable against one.", "The values with spin–orbit coupling rest on a further run, with no atom moved. All the others leave it out.", "The hull is built from a list of measured and predicted phases of these elements, in the same method. Most of those were relaxed by a learned potential and then loosely by DFT, which in a few left the potential's cell as it was.", "In our tests the cohesive energies of 22 transition metals missed by 0.4 eV per atom on average, and a compound carries its elements' errors in proportion.", "The states at the Fermi level are averaged over about 0.1 eV.", "A label such as Cu1 counts that element's sites, in the structure's order.", "Our list of phases has no other structure of this formula, so none was compared.", "r²SCAN puts grey tin, the reference for Sn, about 0.1 eV per atom too far below white tin, the metal (against the real difference in Mehl et al., arXiv:2010.07168). So a metal's formation energy can be about 0.1 eV too high for each Sn atom, as our fit to measured intermetallics also finds, with a wide scatter. That changes its energy above the hull only where elemental Sn is a competing phase."], "structure": {"cell": {"a": 4.507, "c": 10.752}, "sites": [["La", "2g", 0, 0.5, 0.2432], ["Cu", "1a", 0, 0, 0], ["Cu", "2g", 0, 0.5, 0.6308], ["Zn", "1b", 0.5, 0.5, 0], ["Sn", "1c", 0.5, 0.5, 0.5], ["Sn", "1d", 0, 0, 0.5], ["Sn", "2g", 0, 0.5, 0.8668]], "relaxed_in": "r²SCAN", "before_relaxation": {"source": "a calculated one from the Alexandria database", "space_group": "P-4m2", "cell": {"a": 4.521, "c": 10.894}, "sites": [["La", "2g", 0, 0.5, 0.2432], ["Cu", "1a", 0, 0, 0], ["Cu", "2g", 0, 0.5, 0.6322], ["Zn", "1b", 0.5, 0.5, 0], ["Sn", "1c", 0.5, 0.5, 0.5], ["Sn", "1d", 0, 0, 0.5], ["Sn", "2g", 0, 0.5, 0.866]]}}, "values": {"formation_energy_eV_per_atom": -0.509, "energy_above_hull_meV_per_atom": 0, "cohesive_energy_eV_per_atom": 3.92, "band_gap_eV": 0.0, "states_at_fermi_level_per_eV_per_atom": 0.28, "unenhanced_sommerfeld_coefficient_mJ_per_K2_per_mol_of_atoms": 0.66, "density_g_per_cm3": 7.67, "volume_Å3_per_atom": 21.84, "magnetic_order": "none", "formation_energy_with_spin_orbit_eV_per_atom": -0.51, "band_gap_with_spin_orbit_eV": 0.0, "states_at_fermi_level_with_spin_orbit_per_eV_per_atom": 0.28, "dimensions_of_bonding": 3, "is_polar": false, "nearest_neighbours_Å": {"Cu–Sn": 2.54, "Zn–Sn": 2.67, "La–Sn": 3.4}, "neighbours": {"La": "8 Sn (4 at 3.40 and 4 at 3.56 Å), 6 Cu (2 at 3.45 and 4 at 3.46 Å) and 2 Zn at 3.45 Å [1 more Sn at 4.05 Å]", "Cu1": "4 Sn at 2.67 Å, 4 Zn at 3.19 Å and 4 La at 3.45 Å", "Cu2": "5 Sn (1 at 2.54 and 4 at 2.66 Å) and 4 La at 3.46 Å", "Zn": "4 Sn at 2.67 Å, 4 Cu at 3.19 Å and 4 La at 3.45 Å", "Sn1 and Sn2": "4 Cu at 2.66 Å, 4 Sn at 3.19 Å and 4 La at 3.56 Å [distorted cuboctahedron]", "Sn3": "3 Cu (1 at 2.54 and 2 at 2.67 Å), 2 Zn at 2.67 Å and 4 La at 3.40 Å [1 more La at 4.05 Å]"}, "lowest_mixture_of_other_formulas": [{"formula": "LaCu2Sn2", "space_group": "P4/nmm", "share_of_atoms": 0.458, "formation_energy_eV_per_atom": -0.501, "structure_is_from": "the Materials Project"}, {"formula": "La2CuSn4", "space_group": "Pnma", "share_of_atoms": 0.379, "formation_energy_eV_per_atom": -0.673, "structure_is_by_analogy": true}, {"formula": "Cu5Zn8", "space_group": "I-43m", "share_of_atoms": 0.163, "formation_energy_eV_per_atom": -0.126, "structure_is_from": "the Materials Project"}], "energy_above_that_mixture_meV_per_atom": -4}, "notes_on_the_results": {"notes": ["The formation energy is relative to double hcp La, fcc Cu, hcp Zn and grey Sn.", "No lower state came from starting with parallel or opposed spins."]}, "run_times": {"relaxation_and_ground_state": ["The learned potential PET-MAD, first guess at the structure, which DFT may not use (10 atoms): 13 s on 4 vCPUs (AMD EPYC).", "r²SCAN single point, 9 runs: from 11 s (10 atoms, 75 k-points, spin-polarised) to 51 s (20 atoms, 72 k-points, spin-polarised, light settings) on 4 vCPUs (AMD EPYC), summing to 3.9 min.", "r²SCAN single point, 2 runs (20 atoms, 72 k-points, spin-polarised, light settings): 25 to 27 s each on 16 vCPUs (AMD EPYC).", "r²SCAN relaxation, 2 runs (10 atoms, 5 steps): 12 s (192 k-points) and 16 s (384 k-points) on 16 vCPUs (AMD EPYC).", "r²SCAN single point with band energies (10 atoms, 196 k-points, bands at 121 k-points): 13 s on 16 vCPUs (AMD EPYC).", "r²SCAN single point with density of states (10 atoms, 147 k-points, 1,176-point k-mesh for the density of states): 11 s on 16 vCPUs (AMD EPYC).", "r²SCAN+SOC single point with density of states (10 atoms, 147 k-points, 1,176-point k-mesh for the density of states): 43 s on 16 vCPUs (AMD EPYC).", "Together these used 56 vCPU-minutes."]}}